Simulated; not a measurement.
{"formula": "Sr2GdOsO6", "space_group": "C2/m", "property": "refractive index and optical absorption", "method": {"name": "r²SCAN by independent particles, moved to HSE06's gap, without excitons, local fields, phonons or spin–orbit coupling", "program": "dft", "known_error": "We have no test on magnets, and in our tests on 54 other crystals with direct gaps over 1.2 eV, it missed the refractive index measured below the gap by 3% on average."}, "notes": ["Spin–orbit coupling, which is left out, may change the gap and this spectrum.", "The onsets share the error of HSE06's gap. In our one test on a magnet of a 4d or 5d metal HSE06's gap was about 2 eV wider than the measured one, and in 44 magnetic insulators of 3d metals it missed by 0.7 eV on average.", "The remaining notes are on the crystal's structure and ground state.", "The magnetic orders were compared without spin–orbit coupling, which is strong on Os, and can change which is lowest.", "r²SCAN can choose the wrong magnetic order, or give one to a crystal that really has none."], "caution": "Some of these results are doubtful; see the notes after them.", "structure": {"cell": {"a": 10.016, "b": 5.822, "c": 5.892, "beta": 124.8}, "sites": [["Sr", "4i", 0.2461, 0, 0.7332], ["Gd", "2a", 0, 0, 0], ["Os", "2d", 0, 0.5, 0.5], ["O", "4i", 0.2699, 0, 0.1837], ["O", "8j", 0.0484, 0.264, 0.3183]], "relaxed_in": "r²SCAN", "starting_structure": "a calculated one, made by putting other elements into a structure from the Materials Project or the Crystallography Open Database and relaxing it with the learned potential PET-OMat"}, "values": {"refractive_index_at_long_wavelengths": 2.16, "electronic_permittivity": 4.66, "refractive_index_at_589_nm": 2.28, "refractive_index_at_589_nm_by_polarisation": {"at 26° from a": 2.25, "at 58° from c": 2.26, "at 35° from b": 2.33}, "birefringence_at_long_wavelengths": 0.035, "birefringence_at_589_nm": 0.079, "abbe_number": null, "onset_of_direct_absorption_at_1_per_μm_eV": 2.87, "onset_above_band_gap_eV": 0.71, "onset_of_direct_absorption_at_10_per_μm_eV": 2.99, "direct_absorption_at_589_nm_per_μm": 0, "efficiency_of_an_ideal_solar_cell_0.5_μm_thick_by_direct_absorption_percent": 5.8}, "ground_state": {"method": "r²SCAN", "program": "dft", "energy_above_hull_meV_per_atom": 6, "magnetic_order": "antiferromagnetic"}, "notes_on_the_results": {"notes": ["Every transition is moved up by 1.22 eV, which makes the least direct gap 2.35 eV, as in HSE06. The band gap in HSE06 is 2.16 eV, and without phonons nothing is absorbed between the two.", "The transition across r²SCAN's least direct gap is weak: its Kane energy 2|p|²/m is 0.01 eV, as a mean over polarisations. The first transition at that point whose mean Kane energy is 1 eV or more lies 1.54 eV higher.", "Direct absorption that is under 1 per μm, but can still matter in a thick piece, begins at the least direct gap of 2.35 eV.", "Some polarisation reaches 1 per μm at 2.74 eV, and at 2.91 eV all of them do, a spread of 0.17 eV. The first polarisation lies at 13° from b and the last at 24° from a, 73° apart.", "Up to 9 eV, the mean ε₂, smoothed by 0.1 eV, has peaks of 4.6 at 3.1 eV and 5.5 at 5.2 eV.", "The mean index rises by 0.1527 from 656 to 486 nm, for an Abbe number of 8.4, which doesn't count, since the crystal absorbs at or near those wavelengths.", "Sunlight (AM1.5G) offers 11.3 mA/cm² above the band gap of 2.16 eV, of which a film 500 nm thick on a mirror, with no reflection at its front, absorbs 3.5 by direct transitions. With only the radiative loss of a perfect absorber with that gap, a film's efficiency would be 5.8%. That is as uncertain as the absorption near the edge.", "The shift exceeds the gap that it corrects, so the strength of the absorption near the edge is uncertain. Where that absorption is strong, the index is uncertain too, even at long wavelengths. In a magnet one shift for all transitions is crude, and those within an ion's own shell, which colour many such crystals, are missing. If p, d or f levels of Os form a band edge, spin–orbit coupling mixes them, which can brighten a weak or forbidden transition, though not one that parity forbids, and can shrink the spread between polarisations. r²SCAN misplaces the f levels of Gd, so the transitions from or to them are unreliable.", "The remaining notes are on the crystal's structure and ground state.", "The crystal lies 6 meV per atom above another structure of this formula, one built by analogy with a form of Sr₂YOsO₆, in space group P2_1/c.", "Without a U, the gap in r²SCAN of a compound with moments on an open d shell can be several times too narrow."]}, "run_times": {"this_property": ["HSE06 single point with band energies (20 atoms, 24 k-points, bands at 6 k-points, spin-polarised): 47 s on 16 vCPUs (AMD EPYC).", "r²SCAN single point with independent-particle optics (20 atoms, 150 k-points, 75-point k-mesh for the optics, 205 bands, k·p interpolation between the k-points, spin-polarised): 64 s on 16 vCPUs (AMD EPYC).", "r²SCAN single point with independent-particle optics (20 atoms, 150 k-points, 1 k-point for the optics, 80 empty bands, spin-polarised): 2.2 min on 16 vCPUs (Intel Xeon).", "Together these used 65 vCPU-minutes."]}}